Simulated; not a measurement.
{"formula": "CsTi3Bi5", "space_group": "P6/mmm", "property": "the elastic constants, and the bulk, shear and Young's moduli", "method": {"name": "small strains, starting from the crystal as relaxed in PBEsol", "program": "our DFT code", "run_in": "PBEsol", "as_run": ["Our DFT code strained the relaxed crystal, in PBEsol."], "by_quantity": ["bulk modulus: PBEsol, Hill's mean"], "in_general": "The cell is strained slightly along each independent direction, its atoms are relaxed, and the elastic constants are read from the stresses, in the ground state's own method and magnetic order. The moduli are Hill's means for a dense polycrystal at 0 K. They say how a perfect crystal gives at first, and nothing of when it yields or breaks. Our DFT code, VASP or ABINIT gives the forces and stresses, and our own scripts fit the constants to them. Outside our DFT code they also relax the atoms, and they correct VASP's stress for its cutoff."}, "notes": ["Our DFT code strained the relaxed crystal, in PBEsol."], "caution": "Some of these results are doubtful; see the notes after them.", "structure": {"cell": {"a": 5.735, "c": 9.437}, "sites": [["Cs", "1a", 0, 0, 0], ["Ti", "3g", 0.5, 0, 0.5], ["Bi", "1b", 0, 0, 0.5], ["Bi", "4h", "1/3", "2/3", 0.2429]], "relaxed_in": "PBEsol", "starting_structure": "a calculated one from the Open Quantum Materials Database"}, "values": {"bulk_modulus_in_GPa": 28, "shear_modulus_in_GPa": 16, "Young's_modulus_in_GPa": 40}, "notes_on_the_results": {"notes": ["Elastic constants in GPa (atoms relaxed under strains of about 2%, x along a and y in the plane of a and b): C₁₁ = 89.4, C₁₂ = 38.6, C₁₃ = 12.8, C₃₃ = 19.6, C₄₄ = 10.7.", "A polycrystal, by Hill's mean: bulk modulus 27.5 GPa, shear modulus 16.0 GPa, Young's modulus 40.2 GPa, Poisson's ratio 0.26. The crystal is so anisotropic that the mean is only a rough guide, since Reuss's and Voigt's bounds put the bulk modulus between 18.8 and 36.3 GPa.", "A strain moves atoms by up to 0.06 Å, so a constant may depend on the strain's size."]}, "run_times": {"this_calculation": ["Our DFT code, PBEsol relaxation in a fixed cell for the elastic constants, 5 runs (9 atoms, 1,008 k-points): from 24 s (3 steps) to 86 s (4 steps) on 16 vCPUs, summing to 3.9 min.", "Our DFT code, PBEsol single point for the elastic constants (9 atoms, 1,008 k-points): 35 s on 4 vCPUs (Intel Xeon).", "Together these used 65 vCPU-minutes."]}}